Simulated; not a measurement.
{"material": "amorphous SiO₂/largely crystalline HfO₂ with an oxide layer of 75% Zr and 25% B", "family": "dipole layers between amorphous silica and largely crystalline hafnia", "design": {"dopant": "B", "codopant": "Zr", "share": 75}, "added_cations_1e14_per_cm2": {"B": 1.81, "Zr": 5.44}, "method": "Learned potentials made this structure. NEP89 quenched the two films, and PET-MAD relaxed them, and then, with every mass set to 25 u, melted the middle of the stack at 5000 K, held it at 3200 K for 4.5 ps, cooled it to 1400 K in 9 ps and then to 100 K, and relaxed it. r²SCAN at 500 eV (PAW, Γ point, dipole correction) then relaxed it for up to 12 steps, towards 0.12 eV/Å. Atoms tagged 0 stayed where the potentials put them, and those tagged 2 moved as one body. The undoped stacks' and crystalline oxides' values were calculated beforehand in the DFT code, with the same PAW files. A threshold shift is the vacuum step of a blank, which is the same stack with a layer of HfO₂, less this stack's.", "check_against_measurements": "This method missed its check: for six elements, differences between mean shifts were 0.32 V off, where 0.25 was allowed and predicting no change gives 0.44. That supports a large change's direction, and not its size. The other quantities are unchecked. No measured shift was compared for B. No measured shift was compared for Zr.", "limits": "There is no silicon channel, gate metal or fixed charge, and the layer was put at the interface by hand. The potentials have no explicit long-range electrostatics. PET-MAD's energies favour large dipoles more than r²SCAN's do, so it probably exaggerates differences between layers. The slab's free faces can set its gap. The melt's height is fixed by an assumed volume for each oxide, which the added thickness mostly repeats.", "note": "This is one small glass. Its step scatters from glass to glass by 0.6 to 1.2 V, depending on the layer, so only the mean of many is a prediction. A state's shares are as the DFT code divides it among the atoms, and another division would give other shares.", "zero_of_the_shifts": "The blank only adds HfO₂ to HfO₂, which should shift nothing, yet its vacuum step lies 0.26 ± 0.05 V from that of the stack with no layer, for an unknown cause. So the zero of these shifts is unsure by about that much, and those from the blank were mostly more negative than the measured ones. This layer's mean shift is negative from the blank and positive from the stack with no layer, so the calculation doesn't show which way it moves a threshold.", "threshold_shift_of_all_cells_V": {"mean": -0.106, "standard_error": 0.074, "cells": 128, "mean_from_the_stack_with_no_layer": 0.158}, "r2SCAN": {"vacuum_step_hafnia_less_silica_eV": -0.902, "slab_gap_eV": 4.124, "highest_filled_state_shares": {"O": 0.95, "Si": 0.0, "Hf": 0.04, "Zr": 0.02, "B": 0.0}, "lowest_empty_state_shares": {"O": 0.32, "Si": 0.0, "Hf": 0.22, "Zr": 0.46, "B": 0.0}, "threshold_shift_V": -0.269, "largest_force_left_eV_per_angstrom": 0.429, "dopants": {"B": {"effective_coordination_number": 2.99, "oxygen_bond_angstrom": 1.377, "share_of_its_oxygens_on_Si": 0.5, "share_of_its_oxygens_on_Hf": 0.33}, "Zr": {"effective_coordination_number": 4.7, "oxygen_bond_angstrom": 2.057, "share_of_its_oxygens_on_Si": 0.17, "share_of_its_oxygens_on_Hf": 0.65}}, "Si_O_Si_bridges": 44, "oxygens_on_one_Si": 8, "O_O_bonds": 0}, "structure_from_the_learned_potentials": {"cell_angstrom": [10.5, 10.5, 29.0], "elements": "O O O O O Si Si O O O O O O O Si O O Si O O O Si Si Si Si O O Si O O O Si O Si O O O O O O O Si O O O Si O Si O O Si Si O O Si O Si O O Si Si O O O Si O Si O O Si O Si Hf Hf Hf Hf Hf O O O O Hf O O Hf O Hf Hf Hf O O O O Hf O Hf O O O O O O O O O O O O O O O Hf Hf O Hf O Hf O O O Hf O Hf O O O O Hf O Hf O Hf Hf Hf O O O O O O O O O Hf O Zr O Zr O O O O O Zr O O O O Zr O O Zr Zr O O B B", "tags": "11101111001111100001111010001011000001101101100001000001001011000110000121212121212221212211122211122221221121121221221211112211111121221221221111111111111111111111111", "positions_angstrom": [[2.342, 6.583, 12.831], [2.313, 7.725, 10.468], [2.384, 4.6, 9.95], [6.349, 4.383, 5.751], [7.05, 8.9, 9.404], [3.136, 7.582, 11.862], [2.704, 3.174, 10.628], [4.672, 7.254, 11.476], [3.03, 7.819, 6.104], [0.044, 4.913, 8.482], [8.117, 9.723, 12.023], [4.352, 8.131, 17.947], [9.776, 9.636, 14.934], [5.977, 5.118, 11.846], [0.254, 1.206, 11.003], [4.617, 9.996, 6.272], [5.6, 1.878, 5.758], [1.66, 4.864, 8.538], [2.139, 3.711, 7.506], [3.066, 9.028, 12.644], [7.403, 7.326, 11.456], [6.356, 3.933, 12.912], [2.479, 8.942, 9.407], [7.954, 4.515, 6.016], [6.06, 6.52, 11.004], [3.749, 8.804, 8.452], [10.024, 2.492, 7.437], [2.183, 3.877, 5.885], [6.662, 2.444, 10.064], [4.959, 3.397, 7.831], [9.205, 1.534, 11.504], [8.08, 2.631, 10.897], [3.728, 3.622, 5.455], [8.817, 10.15, 6.152], [9.662, 0.844, 5.42], [1.021, 2.878, 5.29], [1.15, 9.013, 8.45], [3.191, 3.36, 12.159], [6.219, 6.481, 9.352], [2.187, 6.271, 7.943], [4.616, 5.139, 17.413], [2.617, 10.428, 11.964], [5.723, 0.973, 8.23], [9.476, 8.573, 10.028], [0.024, 0.439, 9.638], [6.803, 7.678, 8.302], [1.872, 5.429, 5.476], [10.202, 9.527, 8.934], [5.679, 7.827, 7.133], [2.779, 10.257, 10.343], [5.149, 3.364, 6.203], [10.038, 2.383, 5.809], [9.385, 9.998, 7.653], [8.171, 4.303, 7.631], [5.798, 0.552, 6.648], [3.97, 2.389, 9.921], [9.48, 3.697, 8.379], [8.848, 3.365, 5.269], [7.754, 3.344, 12.298], [4.233, 8.568, 6.938], [8.001, 8.694, 10.779], [9.068, 3.373, 9.877], [7.244, 10.468, 6.268], [8.555, 5.945, 5.499], [9.135, 7.288, 6.218], [1.27, 2.414, 10.638], [5.351, 2.335, 9.037], [8.223, 7.359, 7.577], [0.26, 7.228, 6.396], [1.817, 6.752, 6.431], [8.934, 8.699, 5.417], [1.584, 6.139, 14.198], [0.986, 1.358, 23.294], [4.454, 4.908, 19.479], [3.581, 3.108, 22.21], [2.517, 8.184, 19.203], [8.829, 6.608, 22.186], [3.818, 3.078, 20.154], [2.464, 4.856, 21.914], [6.15, 6.348, 19.282], [7.71, 4.859, 21.902], [3.709, 8.318, 16.015], [4.952, 3.112, 23.683], [7.394, 10.102, 23.72], [6.246, 1.356, 23.306], [9.892, 8.178, 17.577], [3.582, 6.61, 22.207], [7.745, 10.351, 18.262], [8.827, 10.108, 22.185], [2.138, 3.105, 23.731], [9.592, 0.42, 17.586], [8.671, 6.658, 20.152], [4.944, 10.135, 15.767], [6.246, 4.858, 23.303], [10.196, 3.107, 23.661], [0.99, 4.855, 23.296], [2.428, 9.914, 15.446], [7.117, 0.607, 14.924], [0.423, 7.056, 14.87], [4.991, 1.364, 21.724], [4.992, 8.358, 21.723], [7.395, 6.608, 23.717], [2.137, 6.608, 23.723], [1.032, 9.553, 19.547], [7.71, 8.357, 21.899], [10.238, 1.361, 21.705], [2.407, 4.86, 18.69], [6.916, 1.624, 17.865], [10.239, 8.362, 21.706], [8.989, 3.426, 20.09], [3.754, 9.613, 20.014], [6.248, 8.355, 23.301], [7.792, 4.856, 19.382], [7.394, 3.109, 23.719], [0.99, 8.359, 23.294], [10.126, 1.691, 14.041], [3.579, 10.111, 22.206], [4.95, 10.111, 23.678], [6.299, 10.346, 19.747], [2.136, 10.108, 23.727], [2.746, 4.68, 16.724], [0.753, 4.798, 16.484], [5.357, 1.746, 19.552], [6.166, 3.611, 19.611], [10.197, 6.609, 23.661], [4.95, 6.609, 23.683], [9.622, 5.266, 18.335], [5.488, 8.457, 19.638], [5.26, 1.91, 15.623], [6.314, 6.636, 17.057], [8.032, 6.611, 16.062], [0.494, 4.642, 19.634], [8.828, 3.108, 22.186], [3.338, 1.09, 16.381], [2.463, 1.36, 21.911], [10.239, 4.856, 21.708], [4.12, 1.363, 18.107], [2.466, 8.361, 21.913], [4.989, 4.862, 21.724], [3.751, 6.771, 20.124], [10.194, 10.114, 23.66], [7.71, 1.357, 21.908], [8.984, 10.05, 19.93], [9.94, 8.127, 19.611], [5.298, 7.301, 15.545], [0.334, 3.208, 15.077], [1.973, 8.148, 17.23], [7.085, 3.138, 16.168], [0.967, 4.662, 13.878], [7.142, 4.66, 17.437], [6.953, 8.507, 18.008], [2.437, 2.86, 15.821], [2.811, 6.229, 15.351], [0.294, 0.94, 19.182], [1.016, 0.292, 12.137], [0.941, 2.75, 19.345], [1.537, 0.699, 17.441], [5.334, 2.647, 12.811], [9.861, 6.394, 16.524], [0.988, 6.85, 19.729], [3.599, 1.052, 12.603], [0.586, 9.626, 16.462], [8.795, 0.241, 13.713], [8.998, 3.302, 15.861], [6.553, 4.197, 14.482], [5.809, 0.658, 15.386], [4.053, 2.355, 12.539]]}, "structure_after_r2SCAN": {"cell_angstrom": [10.5, 10.5, 29.0], "elements": "O O O O O Si Si O O O O O O O Si O O Si O O O Si Si Si Si O O Si O O O Si O Si O O O O O O O Si O O O Si O Si O O Si Si O O Si O Si O O Si Si O O O Si O Si O O Si O Si Hf Hf Hf Hf Hf O O O O Hf O O Hf O Hf Hf Hf O O O O Hf O Hf O O O O O O O O O O O O O O O Hf Hf O Hf O Hf O O O Hf O Hf O O O O Hf O Hf O Hf Hf Hf O O O O O O O O O Hf O Zr O Zr O O O O O Zr O O O O Zr O O Zr Zr O O B B", "tags": "11101111001111100001111010001011000001101101100001000001001011000110000121212121212221212211122211122221221121121221221211112211111121221221221111111111111111111111111", "positions_angstrom": [[2.216, 6.3, 12.432], [2.287, 7.667, 10.353], [2.392, 4.562, 9.944], [6.349, 4.383, 5.751], [7.006, 8.911, 9.36], [3.083, 7.434, 11.734], [2.707, 3.128, 10.612], [4.648, 7.244, 11.395], [3.03, 7.819, 6.104], [0.044, 4.913, 8.482], [7.949, 9.793, 11.848], [3.974, 8.217, 17.347], [9.344, 9.291, 14.567], [5.845, 5.009, 11.504], [0.26, 1.191, 11.033], [4.617, 9.996, 6.272], [5.6, 1.878, 5.758], [1.66, 4.864, 8.538], [2.139, 3.711, 7.506], [2.939, 8.82, 12.66], [7.36, 7.292, 11.381], [6.207, 3.911, 12.647], [2.476, 8.934, 9.391], [7.954, 4.515, 6.016], [6.014, 6.503, 10.894], [3.749, 8.804, 8.452], [10.024, 2.492, 7.437], [2.183, 3.877, 5.885], [6.714, 2.434, 10.01], [4.959, 3.397, 7.831], [9.243, 1.591, 11.616], [8.101, 2.636, 10.887], [3.728, 3.622, 5.455], [8.817, 10.15, 6.152], [9.662, 0.844, 5.42], [1.021, 2.878, 5.29], [1.15, 9.013, 8.45], [3.183, 3.194, 12.155], [6.202, 6.467, 9.266], [2.187, 6.271, 7.943], [4.338, 5.204, 16.87], [2.579, 10.302, 12.034], [5.723, 0.973, 8.23], [9.447, 8.544, 9.995], [-0.054, 0.42, 9.691], [6.803, 7.678, 8.302], [1.872, 5.429, 5.476], [10.202, 9.527, 8.934], [5.679, 7.827, 7.133], [2.762, 10.178, 10.409], [5.149, 3.364, 6.203], [10.038, 2.383, 5.809], [9.385, 9.998, 7.653], [8.171, 4.303, 7.631], [5.798, 0.552, 6.648], [3.981, 2.355, 9.9], [9.48, 3.697, 8.379], [8.848, 3.365, 5.269], [7.718, 3.428, 12.227], [4.233, 8.568, 6.938], [7.955, 8.668, 10.707], [9.124, 3.323, 9.874], [7.244, 10.468, 6.268], [8.555, 5.945, 5.499], [9.135, 7.288, 6.218], [1.276, 2.366, 10.592], [5.366, 2.334, 9.031], [8.223, 7.359, 7.577], [0.26, 7.228, 6.396], [1.817, 6.752, 6.431], [8.934, 8.699, 5.417], [1.266, 5.935, 13.692], [0.682, 1.524, 22.72], [4.163, 5.069, 18.944], [3.277, 3.274, 21.635], [2.184, 8.338, 18.605], [8.525, 6.774, 21.612], [3.532, 3.241, 19.587], [2.16, 5.022, 21.34], [5.834, 6.506, 18.698], [7.405, 5.025, 21.327], [3.312, 8.433, 15.409], [4.647, 3.278, 23.108], [7.09, 10.268, 23.145], [5.942, 1.522, 22.731], [9.516, 8.404, 17.043], [3.278, 6.776, 21.632], [7.425, 10.458, 17.692], [8.523, 10.274, 21.611], [1.834, 3.271, 23.156], [9.275, 0.65, 17.085], [8.364, 6.832, 19.593], [4.593, 10.183, 15.363], [5.942, 5.024, 22.728], [9.892, 3.273, 23.087], [0.686, 5.021, 22.722], [2.09, 10.123, 14.918], [6.882, 0.511, 14.829], [0.011, 6.842, 14.122], [4.687, 1.53, 21.15], [4.687, 8.524, 21.148], [7.091, 6.774, 23.143], [1.832, 6.774, 23.149], [0.711, 9.722, 18.958], [7.406, 8.523, 21.324], [9.934, 1.527, 21.13], [2.106, 5.072, 18.188], [6.631, 1.782, 17.423], [9.935, 8.528, 21.132], [8.688, 3.612, 19.504], [3.427, 9.745, 19.427], [5.943, 8.521, 22.727], [7.492, 5.052, 18.818], [7.09, 3.275, 23.145], [0.686, 8.525, 22.72], [10.127, 1.232, 14.365], [3.275, 10.277, 21.631], [4.646, 10.277, 23.103], [5.995, 10.46, 19.175], [1.831, 10.274, 23.152], [2.454, 4.788, 16.261], [0.402, 4.819, 16.006], [5.103, 1.904, 19.034], [5.878, 3.79, 19.055], [9.893, 6.775, 23.086], [4.646, 6.775, 23.108], [9.311, 5.51, 17.736], [5.143, 8.586, 19.04], [4.999, 1.945, 15.156], [5.963, 6.765, 16.452], [7.709, 6.789, 15.5], [0.173, 4.856, 19.056], [8.523, 3.275, 21.612], [3.023, 1.214, 15.928], [2.159, 1.526, 21.337], [9.934, 5.022, 21.134], [3.869, 1.488, 17.621], [2.161, 8.528, 21.339], [4.685, 5.028, 21.149], [3.455, 6.952, 19.557], [9.89, 10.28, 23.085], [7.406, 1.523, 21.334], [8.661, 10.206, 19.377], [9.618, 8.306, 19.042], [4.893, 7.376, 14.954], [0.047, 3.192, 14.81], [1.568, 8.338, 16.622], [6.74, 3.21, 15.781], [0.735, 4.414, 13.394], [6.885, 4.824, 16.891], [6.585, 8.643, 17.408], [2.22, 2.983, 15.388], [2.395, 6.28, 14.908], [-0.031, 1.146, 18.706], [1.01, 0.276, 12.164], [0.634, 2.957, 18.822], [1.246, 0.946, 16.984], [5.392, 2.483, 12.487], [9.541, 6.646, 15.919], [0.672, 7.03, 19.172], [3.632, 0.888, 12.625], [0.246, 9.943, 15.941], [8.541, 0.182, 13.614], [8.594, 3.239, 15.203], [6.126, 4.335, 14.172], [5.511, 0.664, 15.062], [4.08, 2.186, 12.444]]}, "run_times": ["melt and quench of 2 cells with the learned potential PET-MAD, 64 runs (167 atoms): 2,121 to 6,222 s each on 4 vCPUs (AMD EPYC, Intel Xeon).", "r²SCAN relaxation, 128 runs (167 atoms): 126 to 1,137 s each on 16 vCPUs (AMD EPYC, Intel Xeon).", "HSE06 single point, 4 runs (167 atoms): 639 to 1,405 s each on 16 vCPUs (AMD EPYC, Intel Xeon)."]}